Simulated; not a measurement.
{"formula": "CaFeSi2O6", "space_group": "C2/c", "property": "a calculation that gave no result", "of": "the electronic and static permittivities, Born charges and optical vibrations at Γ", "method": {"name": "the dielectric response, starting from the crystal as relaxed in r²SCAN+D3", "program": "our DFT code", "in_general": "Perturbation theory gives the electronic permittivity and, except in most magnets, the Born charges. Where it can't take the ground state's functional, another stands in. Harmonic vibrations give the ions' part. Against measurements, r²SCAN's electronic permittivity was typically 5% off (HSE06's 2%), at worst 31% high or 66% low, and the top frequency 3%. Across 120 crystals, r²SCAN's static permittivity was typically 4% off below 20, and 21% above. Our DFT code gives the electrons' response and force constants. A repeat uses VASP. Our own scripts take slopes where runs give only forces or Berry phases, impose symmetry and sum rules, find the modes, and apply Gonze and Lee's formulas."}, "notes": ["Its times may leave out other runs that it had begun."], "structure": {"cell": {"a": 9.819, "b": 8.946, "c": 5.213, "beta": 104.22}, "sites": [["Ca", "4e", 0, 0.1989, 0.25], ["Fe", "4e", 0, 0.5889, 0.25], ["Si", "8f", 0.2115, 0.0938, 0.7679], ["O", "8f", 0.1203, 0.408, 0.154], ["O", "8f", 0.1359, 0.2485, 0.6753], ["O", "8f", 0.149, 0.0216, 0.0106]], "relaxed_in": "r²SCAN+D3", "starting_structure": "a measured one from the Crystallography Open Database"}, "notes_on_the_results": {"notes": ["The electrons settled in another state."]}, "run_times": {"this_calculation": ["Our DFT code, r²SCAN+D3 single point with Berry-phase polarisation (40 atoms, 120 k-points, spin-polarised): 7.0 min on 16 vCPUs (Intel Xeon)."]}}